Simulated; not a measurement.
{"formula": "Tb(CH3ON)2(HCO2)3", "space_group": "C2", "property": "orbital make-up of the electronic states", "method": {"name": "r²SCAN, with Löwdin's projections of the states", "program": "our DFT code", "known_error": "In our tests on 61 crystals, our DFT code and VASP agreed within 0.05 eV on a centre and 1 point on a share nine times in ten, but another choice of orbitals often changes a share by 10 to 60% of itself, and typically moves a centre by 0.1 eV, or by 0.3 for an early metal's d and 0.7 for a metal's p."}, "notes": ["Our DFT code projects the states on free atoms' orbitals, made orthogonal by Löwdin's method, and our own script averages over energy, so counts and shares are approximate.", "A shell's centre is the mean energy of the middle 80% of its filled states, over all its element's atoms, and its marks are the means around their 10% and 90% points. Its count includes its share of the bonds, so a formally empty shell has one too.", "What a shell has below the lowest energy that is counted, as in the 2s bands of N, O and F, is left out, so its count can be short.", "Energies are from the valence-band top, and states are counted down to −12 eV. A shell may have gaps between its marks, so its centre is a mean and needn't be a level. Weight in a distant band can pull a mark far out, and the centre too.", "The shares of the highest filled and the lowest empty state are means over any states that are degenerate with them. Those within 0.3 eV can differ, since a flatter band nearby can outweigh that state.", "The rest of the states lies in shells that aren't named, such as most elements' outer s, or in no orbital, as between the atoms. Most metals' empty p shells aren't projected on, so their neighbours' counts and shares take in part of that weight.", "The d shell of Tb is wide enough to take in part of the neighbours' states, so its weight in the filled states can be too high.", "The remaining notes are on the crystal's structure and ground state.", "Another structure of this formula may hold other molecules, as an isomer does, and then isn't a form of the same compound.", "Tb is calculated as trivalent, with its 4f electrons held in the core, so their moment and levels are left out. Its PAW file is pslibrary's, regenerated with an added f projector that was set by agreement with VASP.", "Tb's filled 4f level can really lie above the anions' bands, and narrow the gap greatly.", "The gap in r²SCAN is usually too narrow, unless a real 4f level lies inside it."], "caution": "The crystal's structure or ground state is in some doubt; see the notes after the results.", "structure": {"cell": {"a": 11.339, "b": 7.078, "c": 6.542, "beta": 109}, "sites": [["N", "4c", 0.1506, 0, 0.9709], ["H", "2a", 0, 0.3987, 0], ["H", "4c", 0.0128, 0.0217, 0.6829], ["H", "4c", 0.1245, 0.8637, 0.9758], ["H", "4c", 0.1883, 0.8549, 0.393], ["H", "4c", 0.2184, 0.0591, 0.0978], ["Tb", "2b", 0, 0.4824, 0.5], ["C", "2a", 0, 0.553, 0], ["C", "4c", 0.089, 0.0992, 0.7998], ["C", "4c", 0.2395, 0.7813, 0.5446], ["O", "4c", 0.004, 0.6366, 0.8321], ["O", "4c", 0.1123, 0.2663, 0.7673], ["O", "4c", 0.1469, 0.3131, 0.3706], ["O", "4c", 0.177, 0.67, 0.6205]], "relaxed_in": "r²SCAN", "starting_structure": "a measured one from the Crystallography Open Database"}, "values": {"filled_shells": {"N 2p": {"electrons_per_atom": 4.1, "centre_eV": -5.15, "lower_mark_eV": -9.7, "upper_mark_eV": -0.6}, "H 1s": {"electrons_per_atom": 0.7, "centre_eV": -5.95, "lower_mark_eV": -9.6, "upper_mark_eV": -0.5}, "Tb 5d": {"electrons_per_atom": 1.2, "centre_eV": -3.87, "lower_mark_eV": -7.3, "upper_mark_eV": -0.7}, "C 2p": {"electrons_per_atom": 2.0, "centre_eV": -5.58, "lower_mark_eV": -8.6, "upper_mark_eV": -3.7}, "O 2p": {"electrons_per_atom": 4.7, "centre_eV": -2.71, "lower_mark_eV": -6.6, "upper_mark_eV": -0.3}}, "shares_within_0.3_eV_of_the_valence_band_top_percent": {"O 2p": 78, "H 1s": 10, "N 2p": 7, "C 2p": 2, "Tb 5d": 1, "the rest": 3}, "shares_within_0.3_eV_of_the_conduction_band_bottom_percent": {"C 2p": 52, "O 2p": 23, "N 2p": 10, "Tb 5d": 6, "H 1s": 1, "the rest": 8}, "shares_of_the_highest_filled_state_percent": {"O 2p": 78, "H 1s": 12, "N 2p": 4, "C 2p": 3, "the rest": 4}, "shares_of_the_lowest_empty_state_percent": {"C 2p": 52, "O 2p": 21, "N 2p": 11, "Tb 5d": 8, "H 1s": 1, "the rest": 7}}, "ground_state": {"method": "r²SCAN", "program": "our DFT code", "energy_above_hull_meV_per_atom": 122, "magnetic_order_without_4f_moments": "none"}, "notes_on_the_results": {"notes": ["The remaining notes are on the crystal's structure and ground state.", "Another structure of this formula, a measured one (COD 1562662) in space group C222_1, lies 6 meV per atom below the crystal."]}, "run_times": {"this_property": ["Our DFT code, r²SCAN single point with density of states (25 atoms, 100 k-points, 900-point k-mesh for the density of states): 64 s on 16 vCPUs (AMD EPYC)."]}}